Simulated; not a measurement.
{"formula": "InGaAlSb3", "space_group": "Imm2", "property": "Seebeck coefficient against doping and temperature", "of": {"carriers": "holes"}, "method": {"name": "Boltzmann equation at a constant relaxation time, on HSE06's bands with spin–orbit coupling, as our own script fitted them to its levels and r²SCAN's", "program": "The DFT code and BoltzTraP2 26.3.1", "known_error": "In our tests on 16 doped crystals with gaps under 1 eV in r²SCAN, it missed 66 measured coefficients by 20 μV/K in the median, and nine in ten by under 70. Our checks add no k-points between the lines that a note describes, so a value can occasionally be off by several times what they show, above all where many bands cross near an edge, as in a supercell."}, "notes": ["Each mass is that of one parabolic band with as many holes and the same conductivity or Seebeck coefficient. Those are of the holes alone, and count the undoped crystal's own among them.", "The values without an axis are for grains of all orientations side by side.", "While one sign of carrier conducts, the coefficient depends on how the relaxation time changes with energy, and not on its length. The second set of values has scattering in proportion to the density of states, which in doped crystals missed measurements by more, nearly always falling short, and sometimes had the wrong sign.", "The highest power factor is sought among the dopings of 10¹⁷ to 10²¹ per cm³ that give the coefficient the carriers' own sign, and leave the Fermi level within 0.5 eV of the gap.", "Doping only moves the Fermi level in the static crystal's bands, which is crude at 10²¹ per cm³. Phonon drag and polarons are left out, and whether the crystal can be so doped or so heated isn't calculated.", "The remaining notes are on the crystal's structure and ground state.", "Without spin–orbit coupling, a narrow gap in r²SCAN+rVV10 of a compound of Sb, Te, Hg or Tl can be too wide as well as too narrow.", "With spin–orbit coupling a gap in r²SCAN+rVV10 is usually too narrow, so it needn't be nearer the real one than the gap without."], "caution": "Some of these results are doubtful; see the notes after them.", "values": {"net_doping_per_cm3": [1e+18, 1e+19, 1e+20, 1e+21], "seebeck_coefficient_microvolt_per_K": {"300 K": [369, 203, 76, null], "600 K": [497, 306, 140, null], "900 K": [470, 369, 190, 70]}, "seebeck_coefficient_with_scattering_by_density_of_states_microvolt_per_K": {"300 K": [239, 103, 39, null], "600 K": [386, 207, 79, null], "900 K": [79, 269, 115, 14]}, "seebeck_coefficient_by_axis_microvolt_per_K": {"a": {"300 K": [366, 205, 77, null], "600 K": [499, 308, 142, null], "900 K": [451, 372, 193, 76]}, "b": {"300 K": [355, 194, 75, null], "600 K": [491, 300, 139, null], "900 K": [472, 367, 191, 76]}, "c": {"300 K": [393, 214, 75, null], "600 K": [503, 309, 138, null], "900 K": [488, 368, 186, 54]}}, "conductivity_over_relaxation_time_1e18_per_ohm_m_s": {"300 K": [0.089, 0.81, 7.4, null], "600 K": [0.077, 0.76, 7.1, null], "900 K": [0.079, 0.71, 6.7, 51]}, "conductivity_over_relaxation_time_by_axis_1e18_per_ohm_m_s": {"a": {"300 K": [0.086, 0.77, 7.3, null], "600 K": [0.075, 0.74, 7.0, null], "900 K": [0.079, 0.7, 6.7, 54]}, "b": {"300 K": [0.1, 0.9, 7.7, null], "600 K": [0.084, 0.81, 7.4, null], "900 K": [0.083, 0.75, 7.1, 56]}, "c": {"300 K": [0.076, 0.76, 7.3, null], "600 K": [0.073, 0.73, 6.9, null], "900 K": [0.075, 0.68, 6.5, 45]}}, "undoped_seebeck_coefficient_microvolt_per_K": {"600 K": -402, "900 K": -274}, "undoped_seebeck_coefficient_with_scattering_by_density_of_states_microvolt_per_K": {"600 K": -605, "900 K": -398}, "undoped_seebeck_coefficient_by_axis_microvolt_per_K": {"a": {"600 K": -464, "900 K": -338}, "b": {"600 K": -382, "900 K": -259}, "c": {"600 K": -345, "900 K": -201}}, "undoped_conductivity_over_relaxation_time_1e18_per_ohm_m_s": {"600 K": 0.0019, "900 K": 0.044}, "undoped_conductivity_over_relaxation_time_by_axis_1e18_per_ohm_m_s": {"a": {"600 K": 0.0021, "900 K": 0.051}, "b": {"600 K": 0.0019, "900 K": 0.045}, "c": {"600 K": 0.0016, "900 K": 0.036}}, "undoped_carriers_of_each_sign_per_cm3": {"600 K": 5400000000000000.0, "900 K": 1.7e+17}, "fermi_level_below_the_valence_band_top_eV": {"300 K": [-0.03, 0.04, 0.17, null], "600 K": [-0.14, -0.02, 0.15, null], "900 K": [-0.28, -0.1, 0.11, 0.49]}, "conductivity_mass_in_electron_masses": {"300 K": [0.32, 0.35, 0.38, null], "600 K": [0.36, 0.37, 0.4, null], "900 K": [0.39, 0.4, 0.42, 0.55]}, "seebeck_mass_in_electron_masses": {"300 K": [0.38, 0.46, 0.56, null], "600 K": [0.52, 0.53, 0.59, null], "900 K": [0.58, 0.59, 0.63, 0.8]}, "highest_power_factor_over_relaxation_time_1e10_W_per_m_K2_s": {"300 K": 4.6, "600 K": null, "900 K": 28}, "doping_at_that_power_factor_per_cm3": {"300 K": 5e+19, "600 K": null, "900 K": 4e+20}, "seebeck_coefficient_at_that_power_factor_microvolt_per_K": {"300 K": 111, "600 K": null, "900 K": 109}, "with_a_coefficient_of_at_least_100_microvolt_per_K": {"highest_power_factor_over_relaxation_time_1e10_W_per_m_K2_s": {"600 K": 14}, "doping_at_that_power_factor_per_cm3": {"600 K": 2e+20}, "seebeck_coefficient_at_that_power_factor_microvolt_per_K": {"600 K": 101}}, "gap_of_these_bands_eV": 0.72}, "structure": {"cell": {"a": 4.417, "b": 4.424, "c": 18.834}, "sites": [["In", "2a", 0, 0, 0], ["Ga", "2a", 0, 0, 0.3305], ["Al", "2a", 0, 0, 0.6705], ["Sb", "2b", 0, 0.5, 0.2509], ["Sb", "2b", 0, 0.5, 0.5911], ["Sb", "2b", 0, 0.5, 0.9095]], "relaxed_in": "r²SCAN+rVV10", "starting_structure": "a calculated one from the Materials Project"}, "ground_state": {"method": "r²SCAN+rVV10", "program": "dft", "energy_above_hull_meV_per_atom": 13, "magnetic_order": "none"}, "notes_on_the_results": {"notes": ["The bands are r²SCAN's, corrected by a fit to HSE06's own levels at 57 k-points. Near the edges the fit misses a point that is left out of it by about 3 meV, on average.", "The bands have a gap of 0.72 eV, against a gap of 0.44 eV in r²SCAN with spin–orbit coupling.", "Within 0.3 eV of their top, the valence bands have maxima at Γ (one valley) and at Γ (one valley, 0.07 eV lower).", "The sums count the calculated bands' states within 1.2 eV of the band edges, with BoltzTraP2's limit on the Fermi function's argument (fd._FD_XMAX) set to 60. For the second set, our script finds the mean squared velocity at each energy in bins of 0.005 meV, on up to eight randomly shifted k-meshes.", "BoltzTraP2 interpolated the bands from 995 k-points that symmetry leaves distinct, and misses further points near the edges by about 1 meV. The crystal's lattice planes lie up to 9.4 Å apart, so each k-point near a band edge was put on a line of 16 across the zone, at right angles to those planes. As a check, the sums were repeated with lines of half as many, and with a Fourier series that is smoother from one line to the next, each time with other random shifts. That changes the given tables of Seebeck coefficients and conductivities by 3% or less, with a coefficient's size taken as at least 86 μV/K and at most 500. Any that it changes by over 5%, or doesn't give, is null, as is an axis's coefficient wherever its conductivity is. So is any mass or power factor that rests on one, or itself changes by over 10%, or whose best doping isn't settled.", "The undoped crystal's own electrons and holes change the coefficient by 10 μV/K or more up to 10¹⁸ per cm³ at 900 K, and the second set's often at heavier doping and lower temperature too. Those values hang on the gap, and on giving electrons and holes the same relaxation time.", "The undoped values hang on the gap, and the coefficient above all on the assumption that electrons and holes have the same relaxation time. At 600 K they hold only for a perfect crystal, since a real one's defects can outnumber so few carriers. At 300 K so few carriers cross the gap that they aren't given.", "A null Seebeck coefficient at one doping is where the Fermi level would lie over 0.5 eV beyond the gap, which wasn't calculated."]}, "run_times": {"this_property": ["r²SCAN single point, 2 runs (6 atoms): 11 s (48 k-points) and 31 s (200 k-points) on 4 vCPUs (AMD EPYC).", "r²SCAN single point with band energies, 2 runs (6 atoms, 147 k-points): 13 s (bands at 4 k-points) and 29 s (bands at 110 k-points) on 4 vCPUs (AMD EPYC).", "r²SCAN+SOC single point with band energies, 9 runs (6 atoms, 100 k-points): from 18 s (bands at 49 k-points) to 84 s (bands at 152 k-points) on 16 vCPUs, summing to 8.1 min.", "r²SCAN+SOC single point with band energies (6 atoms, 100 k-points, bands at 9 k-points): 37 s on 4 vCPUs (AMD EPYC).", "Gaussian-process model of a hybrid's correction to the bands, 3 runs: 1 s each on 4 vCPUs (Intel Xeon), summing to 3 s.", "HSE06+SOC single point with band energies, 2 runs (6 atoms, 25 k-points, light settings): 3.2 min (bands at 20 k-points) and 3.6 min (bands at 28 k-points) on 16 vCPUs (AMD EPYC).", "BoltzTraP2, band interpolation and Boltzmann transport, 3 runs (6 atoms, 12 bands): from 32 s to 60 s (both of those: 995 irreducible k-points) on 4 vCPUs (AMD EPYC), summing to 2.2 min.", "BoltzTraP2, band interpolation and search for valleys (6 atoms, 12 bands, 242 irreducible k-points): 16 s on 4 vCPUs (AMD EPYC).", "Together these used 4.3 vCPU-hours."]}}